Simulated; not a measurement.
{"formula": "Sr2Pd6GaSi", "space_group": "C2/m", "property": "plasma frequency and Fermi velocity", "method": {"name": "r²SCAN", "program": "The DFT code and BoltzTraP2 26.3.1", "known_error": "In our tests on 28 metals, its plasma frequencies missed the measured ones by 13% in the median and were mostly too high, most of all in the magnets Fe and FeSn, at 1.7 and 2.6 times the measured."}, "notes": ["BoltzTraP2 interpolated the bands from 2114 irreducible k-points. The sums over the Fermi surface are at 300 K, without spin–orbit coupling. The plasma frequency is Drude's, unscreened. All electrons are taken to have one mean free path λ, which isn't calculated. Correlations that make electrons heavier are left out."], "structure": {"cell": {"a": 11.758, "b": 5.697, "c": 7.908, "beta": 129.51}, "sites": [["Sr", "4i", 0.2595, 0, 0.8031], ["Pd", "4i", 0.251, 0, 0.3708], ["Pd", "8j", 0.0205, 0.2445, 0.2849], ["Ga", "2a", 0, 0, 0], ["Si", "2d", 0, 0.5, 0.5]], "relaxed_in": "r²SCAN", "starting_structure": "a calculated one from the Alexandria database"}, "values": {"plasma_frequency_eV": 3.4, "rms_fermi_velocity_1e5_m_per_s": 5.32, "resistivity_times_mean_free_path_1e-16_ohm_m2": 24.9, "lowest_plasma_frequency_eV": 3.11, "highest_plasma_frequency_eV": 3.85, "resistivity_times_mean_free_path_along_best_axis_1e-16_ohm_m2": 19.9, "resistivity_times_mean_free_path_along_worst_axis_1e-16_ohm_m2": 29.0}, "ground_state": {"method": "r²SCAN", "program": "dft", "energy_above_hull_meV_per_atom": 72, "magnetic_order": "none"}, "notes_on_the_results": {"notes": ["The plasma frequency is 3.85 eV at 6° from [10−1], 3.18 along b and 3.11 at 22° from [101], with a root mean square of 3.40. On their own k-mesh, these sums have 0.32 states per eV and atom at the Fermi level.", "The resistivity times λ is 19.9 × 10⁻¹⁶ Ω m² at 5° from [10−1], 27.9 at 23° from [101] and 29.0 along b, with a harmonic mean of 24.9."]}, "run_times": {"this_property": ["r²SCAN single point with band energies, 8 runs (10 atoms, 245 k-points): from 12 s (bands at 280 k-points) to 57 s (bands at 1,057 k-points) on 16 vCPUs, summing to 3.5 min.", "BoltzTraP2, band interpolation and Boltzmann transport, 4 runs (10 atoms, 5 bands): from 6 s (106 irreducible k-points) to 32 s (2,114 irreducible k-points) on 4 vCPUs (AMD EPYC), summing to 52 s.", "Together these used 59 vCPU-minutes."]}}